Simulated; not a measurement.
{"formula": "MgPdAl", "space_group": "Pnma", "property": "optical response and colour of a metal", "method": {"name": "r²SCAN", "program": "dft", "known_error": "In our tests on 21 metals, its reflectance near 633 nm missed the measured one by 4 percentage points in the median, but by 19 to 28 in copper, TiN and AuAl₂, and in an earlier test by 38 in VN."}, "notes": ["The spectrum is that of independent particles, without local fields or spin–orbit coupling. The free electrons' damping isn't calculated, but taken as 0.1 eV. The transitions between bands are smeared by 0.1 eV, and their lifetimes, which would smooth peaks and dips, are left out.", "A reflectance is a flat surface's at normal incidence, and the colour is that of its mirror reflection in daylight. They and ε are means over polarisations. The film is free-standing and has that mean ε, and the sunlight is AM1.5G. The sphere is far smaller than the wavelength, and a value for a range is a mean over photon energy. The dip is the lowest clear local minimum from 390 to 750 nm, and its place is only rough.", "The lowest plasmon is taken as the first energy at which ε₁ rises through zero with an ε₂ under 2, or under 5 if that zero is sharp. The strongest peak of energy loss can lie far higher. Over 8 eV ε₁ often grazes zero, so the plasmon can be many eV wide, and another zero could have counted. Its energy hasn't been tested against measurement."], "values": {"unscreened_plasma_energy_of_free_electrons_eV": 5.69, "least_unscreened_plasma_energy_over_polarisations_eV": 4.84, "polarisation_of_plasmon_and_onset": "along b", "lowest_plasmon_eV": 15.59, "interband_onset_eV": null, "reflectance_percent": {"450 nm": 46, "550 nm": 69, "633 nm": 73, "650 nm": 73}, "permittivity_at_633_nm": {"ε1": -14, "ε2": 15}, "dip_in_reflectance": {"wavelength_nm": 420, "reflectance_percent": 43}, "interband_ε2": {"0.5 eV": 88, "0.75 eV": 68, "1 eV": 36, "1.25 eV": 26, "1.5 eV": 21, "2 eV": 13, "3 eV": 8.9, "5 eV": 4.6}, "plasmonic_quality_−ε1/ε2_at_633_nm": 0.97, "colour_CIELAB": {"L*": 86, "a*": -5, "b*": 18, "C*": 19}, "sunlight_absorbed_by_an_opaque_piece_percent": 28, "daylight_through_a_10_nm_film_percent": 32, "width_of_hyperbolic_range_eV": 0.0, "absorption_of_a_small_sphere_in_water_um2_per_um3": {"400 to 700 nm": 24, "700 to 1350 nm": 3.5}, "mean_interband_ε2_from_800_to_2500_nm": 45}, "structure": {"cell": {"a": 6.012, "b": 4.152, "c": 7.99}, "sites": [["Mg", "4c", 0.0457, 0.25, 0.1683], ["Pd", "4c", 0.2614, 0.25, 0.8499], ["Al", "4c", 0.1486, 0.25, 0.5396]], "relaxed_in": "r²SCAN", "starting_structure": "a guess, made by putting other elements into a known structure and scaling its cell"}, "ground_state": {"method": "r²SCAN", "program": "dft", "energy_above_hull_meV_per_atom": 24, "magnetic_order": "none"}, "notes_on_the_results": {"notes": ["The free electrons' plasma energy is 5.69 eV (4.8 along a, 6.5 along b and 5.6 along c). The plasmon is given for light polarised along b, where the crystal conducts best. That polarisation's ε₁ first rises through zero at 2.95 eV, but with an ε₂ of 6.8 that is too damped to count as a plasmon. The lowest zero that is sharp, or has little loss, is the plasmon at 15.59 eV.", "Up to 8 eV, the mean ε₂ of the transitions between bands has a local peak of 11 at 3.3 eV. For light polarised along b, the ε₂ of the transitions between bands is already over 1 at 0.3 eV, the lowest energy that is looked at, so no onset is given. A clear window, in which it stays under 1 just above the plasmon, is looked for only where the plasmon lies under 5 eV.", "At 633 nm, depending on the polarisation, it reflects 70% along a, 74% along b and 75% along c, a contrast of 4 points by the unrounded values.", "Between 0.5 and 5 eV, a small sphere of it in water absorbs with its most prominent peak at 2.64 eV, where its cross-section for each volume is 40 μm² per μm³ and ε is −4.6 + 5.0i for the polarisation that absorbs most. By 5 eV that cross-section has risen further, to 115. The sphere's plasmon needs ε₁ near −3.5 and a small ε₂.", "From 2.68 eV to 3.24 eV, ε₁ is negative for one polarisation and positive for another, and that is the widest of several such stretches. But to count as hyperbolic it has to be larger in size than ε₂ in both, and no such range is 0.05 eV wide. Within that stretch it comes nearest at 2.84 eV, where ε is −6.4 + 8.8i along a, −1.2 + 5.7i along b and 2.9 + 7.5i along c."]}, "run_times": {"this_property": ["r²SCAN single point with independent-particle optics (12 atoms, 320 k-points, 160-point k-mesh for the optics, 144 bands, k·p interpolation between the k-points): 2.0 min on 4 vCPUs (Intel Xeon)."]}}